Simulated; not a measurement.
{"formula": "CoNiPd6", "space_group": "P4/mmm", "property": "Bader charges", "method": {"name": "r²SCAN, with Bader's analysis of the density", "program": "our DFT code", "known_error": "In our tests on over 100 crystals, our DFT code's and VASP's mean charges of an element differed by 0.01 e in the median, and by about 0.3 e at most, in perchlorates, where our DFT code's match a calculation with all the electrons."}, "notes": ["Sites are numbered by element in the order of the structure's list, and are given only where an element's atoms differ by 0.05 e or more.", "A Bader charge is not an oxidation state: in a salt it's usually smaller, and in an alloy it also counts how the atoms share the space.", "Our own script averages the atoms' charges, and gives any maximum of the density on a bond between two like atoms of a non-metal or metalloid to those atoms.", "Electrons between the atoms, as in an electride, count as an atom's unless the density has a maximum there.", "The remaining notes are on the crystal's structure and ground state.", "r²SCAN puts the magnetic metals Cr, Fe and Co too low in energy beside many of their compounds, so one that has been made can seem unstable, most of all where that element is among its competing phases.", "r²SCAN can give a metal moments that are too large, or that the real one lacks, and can choose the wrong order."], "structure": {"cell": {"a": 3.838, "c": 7.674}, "sites": [["Co", "1a", 0, 0, 0], ["Ni", "1b", 0, 0, 0.5], ["Pd", "1c", 0.5, 0.5, 0], ["Pd", "1d", 0.5, 0.5, 0.5], ["Pd", "4i", 0, 0.5, 0.2508]], "relaxed_in": "r²SCAN", "starting_structure": "a calculated one from the Alexandria database"}, "values": {"mean_charges_e": {"Co": 0.6, "Ni": 0.36, "Pd": -0.16}, "charges_of_unlike_sites_e": {"Pd1": -0.19, "Pd2": -0.13, "Pd3": -0.16}, "mean_basin_volumes_Å3": {"Co": 10.9, "Ni": 11.2, "Pd": 15.1}}, "ground_state": {"method": "r²SCAN", "program": "our DFT code", "energy_above_hull_meV_per_atom": 41, "magnetic_order": "ferromagnetic"}, "run_times": {"this_property": ["Our DFT code, r²SCAN single point with Bader charges (8 atoms, 800 k-points, spin-polarised): 54 s on 16 vCPUs (Intel Xeon)."]}}